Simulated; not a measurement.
{"formula": "Y3Fe5O12", "space_group": "Ia-3d", "property": "sound speeds, the Debye temperature, and rough estimates of the thermal conductivity", "method": {"name": "Christoffel's equation for sound, starting from the crystal as relaxed in revPBE+D3", "program": "dft", "run_in": "revPBE+D3", "by_quantity": ["Debye temperature, longitudinal speed of sound, transverse speed of sound: revPBE+D3, from the elastic constants"], "in_general": "The elastic constants, from strained cells in the ground state's own method, give the speeds and the Debye temperature. Cahill's model gives the conductivity of a glass, and Slack's formula a rough one for the crystal, with no scattering calculated and the anharmonicity guessed from Poisson's ratio. In our test on 51 measured crystals, with r²SCAN's elastic constants, Slack's was typically off by a factor of 2.6, either way. The ground state's own program gives the stresses. Our own scripts fit the elastic constants to them, and apply the published formulas."}, "values": {"longitudinal_sound_speed_of_a_polycrystal_in_km/s": 6.75, "shear_sound_speed_of_a_polycrystal_in_km/s": 3.57, "Debye_mean_of_the_sound_speeds_in_km/s": 3.99, "highest_sound_speed_in_any_direction_in_km/s": 6.76, "lowest_sound_speed_in_any_direction_in_km/s": 3.56, "acoustic_impedance_of_a_polycrystal_in_MRayl": 35.0, "Debye_temperature_from_the_elastic_constants_in_K": 521, "least_lattice_thermal_conductivity_at_300_K_by_Cahill's_model_in_W/(m_K)": 1.22, "lattice_thermal_conductivity_at_300_K_by_Slack's_formula_in_W/(m_K)": 2.0}, "structure": {"cell": {"a": 12.365}, "sites": [["Y", "24c", 0.125, 0, 0.25], ["Fe", "16a", 0, 0, 0], ["Fe", "24d", 0.375, 0, 0.25], ["O", "96h", 0.0275, 0.0573, 0.6504]], "relaxed_in": "revPBE+D3", "starting_structure": "a measured one from the Crystallography Open Database"}, "notes_on_the_results": {"notes": ["Sound, from the elastic constants by the DFT code's revPBE+D3: in a polycrystal 6.75 km/s lengthwise and 3.57 in shear, from a bulk modulus of 148 GPa, a shear modulus of 66.0 GPa and a density of 5.18 g/cm³. Its acoustic impedance is 35.0 MRayl.", "The three waves' speeds in km/s are 6.76, 3.56 and 3.56 along a. Over all directions they range from 3.56 to 6.76.", "Debye temperature: 521 K, from a mean speed of 3.99 km/s, which is over the single crystal's directions and weights the slowest waves most.", "Cahill's model gives 1.22 W/(m K) at 300 K for the conductivity that its lattice would have as a glass, which is roughly the least that it could have.", "Slack's formula gives 2 W/(m K) at 300 K, for 80 atoms in the primitive cell and a Grüneisen parameter of 1.81, which is only guessed from Poisson's ratio, 0.31. No scattering of phonons was calculated."]}, "run_times": {"this_calculation": ["revPBE+D3 relaxation in a fixed cell for the elastic constants, 3 runs (80 atoms, 4×4×4 k-mesh, spin-polarised): from 88 s (1 step) to 18 min (6 steps) on 16 vCPUs (AMD EPYC), summing to 37 min."]}}